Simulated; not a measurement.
{"formula": "Sc3MoN4", "space_group": "P2/c", "property": "band gap and magnetic moments under pressure", "method": {"name": "r²SCAN, from cells of slightly less and more volume with the shape and atoms relaxed, at 0 K", "program": "dft", "known_error": "In our tests of r²SCAN on nine mostly stiff crystals without moments, the gap's dE/d ln V was on average 1.0 eV from the measured one and its dE/dP 7 meV per GPa, though a soft crystal's error per GPa can be many times that, and those tests say nothing of a magnet's slopes."}, "notes": ["The remaining notes are on the crystal's structure and ground state.", "r²SCAN can choose the wrong magnetic order, or give one to a crystal that really has none."], "caution": "Some of these results are doubtful; see the notes after them.", "values": {"gap_slope_with_pressure_meV_per_GPa": -16.7, "gap_slope_with_log_volume_eV": 3.82, "least_direct_gap_slope_with_log_volume_eV": 3.19, "log_moment_slope_with_log_volume": 3.11, "hydrostatic_bulk_modulus_GPa": 229}, "structure": {"cell": {"a": 5.455, "b": 6.278, "c": 5.397, "beta": 109.3}, "sites": [["Sc", "2e", 0, 0.1258, 0.25], ["Sc", "2e", 0, 0.6276, 0.25], ["Sc", "2f", 0.5, 0.3768, 0.25], ["Mo", "2f", 0.5, 0.8882, 0.25], ["N", "4g", 0.2493, 0.127, 0.0007], ["N", "4g", 0.2531, 0.3716, 0.4998]], "relaxed_in": "r²SCAN", "starting_structure": "a calculated one from the Alexandria database"}, "ground_state": {"method": "r²SCAN", "program": "dft", "energy_above_hull_meV_per_atom": 0, "band_gap_eV": 0.48, "magnetic_order": "antiferromagnetic"}, "notes_on_the_results": {"notes": ["With 2% less and more volume (steps of 0.02 in ln V), and the shape and atoms relaxed, in the same magnetic order, the pressure changes by +4.78 and −4.39 GPa, which is a bulk modulus of 229 GPa. Each 1% of volume changes a by 0.31%, b by 0.34% and c by 0.36%, and the angles too.", "The r²SCAN gap changes by −78 meV when squeezed and by +74 meV when stretched, so dE/d ln V is 3.82 eV and dE/dP is −16.7 meV per GPa.", "The least direct gap changes by −65 meV when squeezed and by +62 meV when stretched, so its dE/d ln V is 3.19 eV and its dE/dP is −13.9 meV per GPa.", "The integral of the spin density's size, which is 0.21 μB per atom, changes by −6.41% when squeezed and by +6.04% when stretched, so d ln m/d ln V is 3.11.", "Its elastic constants didn't settle whether the structure is mechanically stable, and these results are for it with its symmetry kept.", "The remaining notes are on the crystal's structure and ground state.", "Without a U, the gap in r²SCAN of a compound with moments on an open d shell can be several times too narrow."]}, "run_times": {"this_property": ["r²SCAN relaxation in a fixed cell, 7 runs (32 atoms, 105 k-points, spin-polarised): from 34 s (1 step) to 94 s (5 steps) on 16 vCPUs (AMD EPYC), summing to 7.0 min.", "r²SCAN single point with band energies, 3 runs (32 atoms, 105 k-points, bands at 62 k-points, spin-polarised): 38 to 47 s each on 16 vCPUs (AMD EPYC), summing to 2.1 min.", "Together these used 2.4 vCPU-hours."]}}